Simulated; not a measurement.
{"material": "amorphous Al₀.₆Ge₀.₄O₁.₇ on Si", "family": "amorphous insulators on silicon, germanium and other cubic channels", "design": {"channel": "Si", "host": "Al", "guest": "Ge", "share": 0.4, "nitrogen": 0}, "what": "one cell of amorphous Al₀.₆Ge₀.₄O₁.₇", "formula": "Al26Ge17O73", "method": "Quenched from the melt with the learned potential PET-MAD, which also gave the vibrations, and relaxed with its cell in r²SCAN (our DFT code). The gap with vibrations is from one snapshot, so its difference from the gap at rest is noisy. A gap is at Γ. It passes over one filled level for every 20 anions, and up to as many empty ones that are spread over fewer than ten atoms. The optical permittivity is from r²SCAN in VASP.", "check_against_measurements": {"summary": "This method failed its check, against internal photoemission from one group on 12 channels and photoemission from seven groups on silicon. Between channels, a change in the insulator's conduction edge over the channel's valence edge was 0.68 eV off (root mean square), where 0.5 was allowed and predicting no change gives 0.70. A change of insulator was 0.69 eV off for electrons, against 0.64, and 0.87 for holes, against 0.92. Without silica, both were about twice as far off as predicting no change. Against internal photoemission, the conduction edges of insulators other than silica lay 0.5 eV too low on silicon, on average, and 0.5 eV too high on germanium. Barriers for holes were 0.7 eV too high on average, and Al₂O₃'s and HfO₂'s on silicon 0.9 to 2.3 eV too high. Nine of the alloy channels weren't compared, SiGe among them. The channel's gap, which the barrier for electrons subtracts, is unchecked, as are the density, the permittivity and the bonds.", "properties": {}}, "caveats": ["By our own rule, a cell is partly crystallised if its cations' strongest Bragg peak is over half a perfect crystal's. Glassy ones have 0.15 to 0.4 of it, and some lie between.", "The hybrid's gaps of these glasses can miss those of real films by about 2 eV either way. Silica's is 9.9 eV against a measured 8.9 (Afanas'ev and Stesmans, 2000)."], "quench_ps": 14.4, "partly_crystallised": false, "density_g_cm3": 3.229, "optical_permittivity_zz": 2.619, "gap_ev": {"r2scan": 3.399, "hse06": 4.566, "dielectric_dependent_pbe0": 6.685, "dielectric_dependent_pbe0_with_vibrations": 6.181}, "cations": {"Al": {"anions_around": 4.423, "median_bond_angstrom": 1.8}, "Ge": {"anions_around": 4.176, "median_bond_angstrom": 1.758}}, "largest_force_left_ev_angstrom": 0.033, "structure_from_learned_potential": {"lattice_angstrom": [[11.719, 0.0, 0.0], [0.0, 11.719, 0.0], [0.0, 0.0, 11.719]], "sites_fractional": [["O", 0.6662, 0.8577, 0.3021], ["O", 0.7852, 0.2194, 0.8181], ["O", 0.6303, 0.6199, 0.0569], ["O", 0.8371, 0.5486, 0.4736], ["Al", 0.0989, 0.3528, 0.1187], ["O", 0.8116, 0.0038, 0.4738], ["O", 0.4171, 0.5309, 0.2748], ["Al", 0.6065, 0.0616, 0.962], ["Ge", 0.8451, 0.0856, 0.8333], ["Al", 0.8809, 0.7356, 0.2008], ["O", 0.3017, 0.127, 0.8688], ["Al", 0.141, 0.5818, 0.8134], ["Al", 0.4385, 0.011, 0.5532], ["O", 0.4521, 0.1403, 0.4865], ["Al", 0.9225, 0.0296, 0.5875], ["O", 0.895, 0.8515, 0.2988], ["Al", 0.0234, 0.1524, 0.0206], ["Ge", 0.4353, 0.6799, 0.3057], ["Al", 0.4886, 0.6612, 0.0382], ["Al", 0.6301, 0.3769, 0.5161], ["O", 0.6377, 0.4638, 0.3824], ["O", 0.482, 0.3684, 0.4836], ["O", 0.6032, 0.5474, 0.6023], ["O", 0.419, 0.4951, 0.7621], ["Al", 0.0211, 0.7834, 0.3693], ["Ge", 0.8474, 0.6733, 0.5473], ["O", 0.1453, 0.7531, 0.4632], ["O", 0.4528, 0.9778, 0.237], ["O", 0.8158, 0.6265, 0.9287], ["O", 0.7703, 0.8081, 0.0979], ["O", 0.2678, 0.9647, 0.1067], ["Al", 0.2781, 0.2646, 0.2244], ["O", 0.9728, 0.6912, 0.0876], ["Ge", 0.2841, 0.8185, 0.4588], ["Ge", 0.9037, 0.6903, 0.8247], ["O", 0.3489, 0.3131, 0.3435], ["Ge", 0.3368, 0.4884, 0.9042], ["Ge", 0.5651, 0.9709, 0.3293], ["O", 0.0457, 0.486, 0.0912], ["O", 0.1077, 0.8219, 0.2396], ["O", 0.9203, 0.1746, 0.5542], ["O", 0.8171, 0.4545, 0.0325], ["O", 0.9227, 0.7907, 0.4952], ["O", 0.735, 0.2393, 0.1166], ["O", 0.1277, 0.2536, 0.2386], ["Al", 0.2014, 0.6605, 0.5801], ["Ge", 0.2963, 0.4344, 0.6629], ["O", 0.6484, 0.0996, 0.3138], ["O", 0.412, 0.5324, 0.0372], ["O", 0.975, 0.097, 0.8984], ["O", 0.2342, 0.6331, 0.1795], ["O", 0.3363, 0.2986, 0.6336], ["Ge", 0.8346, 0.346, 0.1379], ["Al", 0.1493, 0.9551, 0.1884], ["O", 0.7533, 0.0161, 0.9446], ["O", 0.2052, 0.4452, 0.7803], ["Ge", 0.5828, 0.6927, 0.5553], ["O", 0.854, 0.0004, 0.7147], ["O", 0.6632, 0.837, 0.8704], ["O", 0.5388, 0.3155, 0.2264], ["O", 0.906, 0.8277, 0.875], ["Al", 0.3158, 0.5183, 0.1565], ["Al", 0.7726, 0.5201, 0.3395], ["O", 0.1403, 0.2517, 0.0002], ["Al", 0.4291, 0.0646, 0.8273], ["O", 0.0643, 0.9889, 0.5556], ["O", 0.2533, 0.521, 0.5539], ["O", 0.7605, 0.6489, 0.2548], ["O", 0.2434, 0.6007, 0.9193], ["O", 0.0067, 0.5872, 0.8751], ["O", 0.9912, 0.6536, 0.2967], ["O", 0.5048, 0.7284, 0.1792], ["O", 0.3391, 0.1783, 0.1111], ["O", 0.8454, 0.415, 0.2648], ["Al", 0.028, 0.1423, 0.2622], ["Al", 0.0937, 0.6711, 0.184], ["Al", 0.7888, 0.8685, 0.4055], ["Ge", 0.5756, 0.4846, 0.7428], ["O", 0.47, 0.99, 0.9568], ["O", 0.4529, 0.7324, 0.9144], ["Al", 0.4041, 0.0243, 0.1017], ["Ge", 0.8213, 0.167, 0.444], ["O", 0.6235, 0.6053, 0.8234], ["Al", 0.7823, 0.8596, 0.956], ["O", 0.2169, 0.1936, 0.4828], ["Al", 0.9399, 0.5591, 0.0155], ["O", 0.523, 0.6724, 0.4229], ["O", 0.5278, 0.9271, 0.4677], ["O", 0.252, 0.3884, 0.1403], ["Al", 0.7009, 0.5326, 0.9546], ["Ge", 0.3643, 0.2565, 0.4876], ["O", 0.8937, 0.1703, 0.314], ["Al", 0.6628, 0.7354, 0.1778], ["O", 0.1234, 0.0377, 0.3291], ["O", 0.9602, 0.2705, 0.0995], ["O", 0.3619, 0.3443, 0.9265], ["O", 0.633, 0.4102, 0.8755], ["O", 0.5597, 0.1093, 0.0953], ["O", 0.6173, 0.3508, 0.675], ["O", 0.5341, 0.7682, 0.6729], ["Ge", 0.619, 0.1961, 0.201], ["O", 0.3379, 0.7879, 0.325], ["O", 0.0425, 0.0566, 0.1348], ["O", 0.3311, 0.7389, 0.5718], ["Al", 0.4959, 0.4062, 0.3363], ["Ge", 0.5628, 0.7478, 0.818], ["Al", 0.6503, 0.2711, 0.8053], ["O", 0.8513, 0.6484, 0.6929], ["O", 0.4336, 0.0039, 0.697], ["O", 0.292, 0.9659, 0.4893], ["Ge", 0.1653, 0.0577, 0.4751], ["O", 0.7172, 0.7548, 0.5157], ["O", 0.1178, 0.6659, 0.6975], ["O", 0.7139, 0.2626, 0.4717], ["O", 0.5615, 0.1562, 0.8487], ["Ge", 0.2858, 0.2253, 0.9735]]}, "structure_after_r2scan": {"lattice_angstrom": [[11.906, 0.081, 0.065], [0.081, 11.548, 0.061], [0.065, 0.061, 11.609]], "sites_fractional": [["O", 0.6691, 0.8602, 0.3031], ["O", 0.7829, 0.2262, 0.8222], ["O", 0.6295, 0.6201, 0.0573], ["O", 0.83, 0.5438, 0.4742], ["Al", 0.1003, 0.3573, 0.1211], ["O", 0.8169, 0.0082, 0.4747], ["O", 0.4174, 0.5337, 0.2758], ["Al", 0.6069, 0.0554, 0.9604], ["Ge", 0.8456, 0.0916, 0.8365], ["Al", 0.8776, 0.7381, 0.1984], ["O", 0.3039, 0.129, 0.8698], ["Al", 0.1378, 0.5743, 0.8148], ["Al", 0.4362, 0.0037, 0.5561], ["O", 0.4518, 0.1335, 0.4853], ["Al", 0.9271, 0.0357, 0.5873], ["O", 0.8943, 0.8547, 0.295], ["Al", 0.0289, 0.1562, 0.0188], ["Ge", 0.4362, 0.6838, 0.3068], ["Al", 0.4904, 0.6641, 0.0392], ["Al", 0.6294, 0.3792, 0.516], ["O", 0.6362, 0.4641, 0.3792], ["O", 0.4846, 0.3655, 0.482], ["O", 0.6006, 0.5511, 0.6002], ["O", 0.4184, 0.4974, 0.7627], ["Al", 0.0196, 0.7808, 0.3638], ["Ge", 0.8454, 0.6705, 0.5447], ["O", 0.1413, 0.7504, 0.461], ["O", 0.4547, 0.9794, 0.2422], ["O", 0.8135, 0.6274, 0.9263], ["O", 0.7668, 0.8096, 0.0953], ["O", 0.2726, 0.9614, 0.1111], ["Al", 0.2765, 0.2642, 0.2275], ["O", 0.9666, 0.6941, 0.0832], ["Ge", 0.2774, 0.8152, 0.4593], ["Ge", 0.9048, 0.6857, 0.8204], ["O", 0.3538, 0.3123, 0.3411], ["Ge", 0.3391, 0.4927, 0.9063], ["Ge", 0.5658, 0.9717, 0.3332], ["O", 0.0449, 0.4954, 0.1015], ["O", 0.1031, 0.8174, 0.2347], ["O", 0.9302, 0.1808, 0.5435], ["O", 0.8174, 0.4539, 0.0346], ["O", 0.9213, 0.7876, 0.4917], ["O", 0.7411, 0.2333, 0.1176], ["O", 0.1278, 0.2554, 0.242], ["Al", 0.196, 0.6532, 0.5779], ["Ge", 0.2971, 0.4291, 0.6653], ["O", 0.6471, 0.1013, 0.3168], ["O", 0.4097, 0.538, 0.0394], ["O", 0.9747, 0.1031, 0.8984], ["O", 0.2265, 0.6294, 0.1845], ["O", 0.3426, 0.2928, 0.6363], ["Ge", 0.8361, 0.3416, 0.1402], ["Al", 0.1519, 0.9498, 0.187], ["O", 0.7552, 0.0166, 0.9442], ["O", 0.2068, 0.4381, 0.7834], ["Ge", 0.5837, 0.7, 0.5524], ["O", 0.8552, 0.0107, 0.7142], ["O", 0.6571, 0.8453, 0.871], ["O", 0.5437, 0.3195, 0.2195], ["O", 0.9018, 0.8264, 0.8658], ["Al", 0.3153, 0.52, 0.1605], ["Al", 0.7699, 0.5185, 0.3386], ["O", 0.1439, 0.2564, 1.0], ["Al", 0.4297, 0.0637, 0.8296], ["O", 0.0678, 0.9911, 0.5627], ["O", 0.2505, 0.5124, 0.5527], ["O", 0.7598, 0.6489, 0.2535], ["O", 0.2382, 0.5998, 0.9196], ["O", 0.0039, 0.579, 0.8762], ["O", 0.9849, 0.6501, 0.2947], ["O", 0.5062, 0.7336, 0.1795], ["O", 0.3396, 0.1779, 0.1139], ["O", 0.8448, 0.4107, 0.2679], ["Al", 0.0316, 0.1408, 0.2635], ["Al", 0.085, 0.6556, 0.1781], ["Al", 0.7918, 0.8729, 0.4045], ["Ge", 0.5739, 0.4886, 0.743], ["O", 0.4703, 0.9882, 0.9605], ["O", 0.4524, 0.7345, 0.9135], ["Al", 0.4051, 0.0225, 0.1053], ["Ge", 0.826, 0.1712, 0.4403], ["O", 0.624, 0.6104, 0.8209], ["Al", 0.7806, 0.8573, 0.9507], ["O", 0.2216, 0.1949, 0.481], ["Al", 0.9347, 0.5592, 0.017], ["O", 0.5268, 0.6768, 0.4196], ["O", 0.5284, 0.9201, 0.4715], ["O", 0.2512, 0.3899, 0.1409], ["Al", 0.7009, 0.5327, 0.9544], ["Ge", 0.3686, 0.2549, 0.4871], ["O", 0.8955, 0.1698, 0.307], ["Al", 0.6622, 0.7377, 0.1786], ["O", 0.1245, 0.0343, 0.3325], ["O", 0.9652, 0.276, 0.097], ["O", 0.367, 0.3467, 0.9313], ["O", 0.6304, 0.4123, 0.8781], ["O", 0.5632, 0.1082, 0.0941], ["O", 0.6144, 0.3521, 0.6757], ["O", 0.5303, 0.774, 0.6706], ["Ge", 0.6211, 0.1954, 0.1983], ["O", 0.3345, 0.7886, 0.3246], ["O", 0.0504, 0.0583, 0.1335], ["O", 0.3243, 0.7307, 0.5713], ["Al", 0.499, 0.4061, 0.3334], ["Ge", 0.5609, 0.754, 0.8164], ["Al", 0.6474, 0.272, 0.8071], ["O", 0.8532, 0.6399, 0.6904], ["O", 0.4317, 0.9984, 0.7009], ["O", 0.2908, 0.9628, 0.4935], ["Ge", 0.167, 0.059, 0.4785], ["O", 0.7185, 0.7582, 0.517], ["O", 0.1129, 0.6587, 0.6967], ["O", 0.7181, 0.2646, 0.4749], ["O", 0.562, 0.1526, 0.8462], ["Ge", 0.2885, 0.2279, 0.9755]]}, "run_times": ["r²SCAN and HSE06 on the channel's crystal in our DFT code (8 atoms): 26 s on 16 vCPUs (Intel Xeon).", "melt, quench and vibrations of the glass with PET-MAD, 6 runs (116 atoms): 2,377 to 3,209 s each on 4 vCPUs (AMD EPYC).", "r²SCAN relaxation of the glass in our DFT code, 6 runs (116 atoms): 170 to 387 s each on 16 vCPUs (AMD EPYC, Intel Xeon).", "levels of the glass in our DFT code, once with HSE06 and twice with dielectric-dependent PBE0, 6 runs (116 atoms): 204 to 743 s each on 16 vCPUs (AMD EPYC, Intel Xeon).", "melt and quench of the insulator on the channel with PET-MAD, 10 runs (239 atoms): 960 to 1,611 s each on 16 vCPUs (AMD EPYC, Intel Xeon).", "r²SCAN relaxation of the stack in our DFT code, 10 runs (239 atoms): 114 to 438 s each on 16 vCPUs (AMD EPYC, Intel Xeon)."]}